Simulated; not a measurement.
{"defect": "a vacancy of N", "passivant": "F", "place": "1.2 Å into the amorphous Si₃N₄ from interface 1, the metal face, (0001), of Al₀.₂₅Ga₀.₇₅N under Si₃N₄", "stack": "Si₃N₄ on the polar faces of Al₀.₂₅Ga₀.₇₅N", "series": ["the passivants of one N vacancy (at N253, a vacancy of N) in a stack of Si₃N₄ on the polar faces of Al₀.₂₅Ga₀.₇₅N, by the passivant", "F at the N vacancy of amorphous Si₃N₄ in a stack of Si₃N₄ on the polar faces of Al₀.₂₅Ga₀.₇₅N, by its depth at interface 1, the metal face, (0001), of Al₀.₂₅Ga₀.₇₅N under Si₃N₄", "F, at the vacancy that N253 leaves in a stack of Si₃N₄ on the polar faces of Al₀.₂₅Ga₀.₇₅N, and in stacks of the same bonding, by the channel's share of Al"], "model": "The clean cell has 292 atoms and is 11.5 × 11.5 Å in the plane. It repeats 12 Å of Al₀.₂₅Ga₀.₇₅N and 11 Å of amorphous Si₃N₄, with no vacuum. In the plane the Al₀.₂₅Ga₀.₇₅N has r²SCAN's lattice constant of GaN (a = 3.184 Å). About a quarter of each plane's cations are Al, at random, but its band edges are an ordered alloy's. The film is one small network of about 3.0 g/cm³, which stands in for the glass. 10% of its atoms are H, which its band edges and permittivity leave out. Interface 1 has ten Ga–N and three Al–N bonds to the film. Interface 2 has seven N–Si bonds to the film, with three threefold N atoms left unbonded to it. Both faces' bonding was chosen by counting electrons, to fill every bond and to offset the crystal's polarisation. In r²SCAN the highest filled level, which lies mostly on N in the film, is 0.5 eV over the channel's valence edge. The cell has one twofold N atom, five fourfold N atoms and one fivefold Si atom. The cell has the bonds of a model of Si₃N₄ on the polar faces of GaN. That is one of 48 networks that were annealed by switching bonds under a model of springs, with 21 H atoms on chosen sorts of site. The learned potential PET-MAD relaxed the lowest, and r²SCAN chose among eight for a low energy, a clean gap, a small field in the channel and a usual density. The cell was aged until 47 anneals and pushes with PET-MAD proposed nothing that r²SCAN put 0.01 eV lower. r²SCAN then relaxed its atoms and its period. A real interface has many local structures, and this is only one.", "method": "Plane-wave PAW DFT in our DFT code, with waves that fade out about a cutoff of 510 eV and end at 561, the one k-point (¼, ¼, ¼) and 0.01 eV of Gaussian smearing. The meta-GGA r²SCAN and the screened hybrid HSE06 each relaxed all the atoms, at a fixed lattice. The learned potential PET-MAD, which knows no charge, relaxed 72 starts of the bare defect and 48 with the passivant, and proposed their forms. Rough neutral single points, and then the relaxed states' orbitals, suggested which charges could be stable with the Fermi level between about 0.0 and 5.1 eV on HSE06's scale below. No charge past ±4 was tried, nor past ±2 in a cell that differs from the clean one only by an O atom or an added H. r²SCAN relaxed the likeliest forms, and any that were built by rule, with the charge +3, +2, +1, 0, −1, −2, −3 or −4 when bare and +2, +1 or 0 with the passivant. In each charge that the bare defect or the passivated one held, it also relaxed any new form among the lowest two that another learned potential found from those forms and 32 or more distortions. For the bare and the passivated defect that search had two rounds, whose starts and forms are counted together, repeats included. The second had more and other distortions, and handed up to twice as many forms to r²SCAN. HSE06 relaxed the lowest of them, and further starts. Each charge's lowest state was then solved again with a free spin and a search for lower electronic states. A charge counts only if it stays at the defect, and its periodic images are removed by this study's own solution of Komsa and Pasquarello's model for layered dielectrics. The single points are only of the charges that HSE06 holds. So small a cell can't show a shallow level. A layer's band edges are calculated apart, in the same functional on a k-mesh, and lined up by the potential at its inner atoms. They are the bulk material's, and lack a thin layer's confinement, though a monolayer's are those of the lone sheet. A crystal's have r²SCAN's shift from spin–orbit coupling, which nothing else has, and a glass's lie in the tails of its bands. No energy has vibrations or temperature.", "known_errors": "Against 10 measured activation energies of H₂'s reaction with dangling bonds and of the H's loss, with zero-point terms, HSE06 was 0.35 eV off on average (16% of their size). That missed our marks, but beat predicting no change between like cases. The others' mean misses were: HISS 0.36 eV (17%), r²SCAN 0.39 eV (18%). At the Si and Ge of a channel, its barriers counted from H₂ in the gas were on average 0.33 eV too low (21%), and its energies to free an H atom 0.48 eV too high (18%). Some of the measured barriers count from H₂ dissolved in the oxide, which could move that first error by 0.1 eV (6%) either way. Those are all in Si, SiGe, SiC or SiO₂, and no other material's, passivant's or step's energy was checked. r²SCAN's anharmonic X–H stretches were on average 2.6% from 12 measured ones, some of them on free surfaces. That failed our check, as it did no better between like cases than predicting no change. Against 10 measured levels of dangling bonds at Si and SiC under SiO₂, HSE06 was 0.58 eV off on average (28% of the gap). That failed our check, as it did no better between like cases than predicting no change. On Si its +1/0 levels were on average 0.31 eV too low (28%), and its 0/−1 levels 0.13 eV too high (12%). On SiC those of a C adatom over a second-layer C, which may not be the measured centre, were 2.01 eV too high (62%). On the hollow site, which was tried afterwards, its +1/0 level was 0.43 eV too low (13%), and its 0/−1 level 0.92 eV too high (28%). Against 46 measured levels of main-group defects in bulk crystals, placed in the middle of such stacks' channels, HSE06 gave a value for 43, and was 0.13 eV off on average (7% of the gap). That missed our marks, but beat predicting no change between like cases. Against 24 measured levels of transition metals placed likewise, HSE06 was 0.18 eV off on average (13% of the gap). That passed our check. Against 9 measured levels in insulators, which are less surely assigned, HSE06 gave a value for 7, and was 0.54 eV off on average (8% of the insulator's calculated gap), mostly too low. That missed our marks, but beat predicting no change between like cases. Against 36 measured valence offsets at insulators, HSE06 was 0.73 eV off on average (36% of their size), mostly too low. That missed our marks, but beat predicting no change between like cases. HSE06's isotropic hyperfine couplings were a median of 22% from 9 measured ones. That missed our marks, but beat predicting no change between like cases. This stack's HSE06 barrier for holes from Al₀.₂₅Ga₀.₇₅N into amorphous Si₃N₄, at its (0001) face, is 0.83 eV (19% of the latter layer's calculated gap) under one laboratory's measurement. This stack's HSE06 barrier for electrons from Al₀.₂₅Ga₀.₇₅N into amorphous Si₃N₄, at its (0001) face, is 0.70 eV (94%) over one laboratory's measurement. At the nitride's K centre (a dangling bond on Si with three N behind it), HSE06 had the neutral's spin on that Si, as measured, at 6 of 6 sites, and the measured negative U at 2 of 6 sites (with no value at 1). The mean of its two levels was 1.22 eV too low (27% of the gap). This is no independent check. A 4×4 k-mesh moved r²SCAN's formation energies of seven defects by up to 0.03 eV (about 1%) in a stack on Si that is 12 Å wide, and a Si vacancy's by 0.18 eV (about 5%) in one of 11 Å. The search for forms had one round unless the method says two, and it can miss a lower one, above all in a glass. After one round, a harder search put some charge over 0.1 eV lower in r²SCAN in 18 of 70 random defects, by 0.55 eV on average (19% of those formation energies) and up to 1.3. After two, a third round did so in 8 of 50 others, by 0.47 eV on average (23% of those formation energies) and up to 1.0. A state with fewer than two unpaired electrons had our DFT code's light search for lower electronic states, and its standard one lowered none of 180 such states. In 139 defects, VASP's r²SCAN levels on the same structures differed by 0.02 eV on average (0.8% of the first layer's HSE06 gap). In 73 cases drawn at random, a wider search from another seed found a passivated form over 0.1 eV lower in r²SCAN for 21, by up to 3.44 eV (74% of its binding energy). In 69 cases, VASP's r²SCAN binding energy on the same structures differed by 0.03 eV on average (0.5%).", "notes": ["The lone interstitial: In HSE06's charge −1 it brings the new bonds Si190–N245, Si206–N269 and Si206–F293. Charge +1 is lower in part of the gap, with holes in a new bond between two of the stack's anions beside the F.", "In HSE06 the valence band of amorphous Si₃N₄ reaches into the gap of Al₀.₂₅Ga₀.₇₅N, to 0.69 eV, so a level or a Fermi level under that lies in that band.", "Bare: A level within about 1 eV of an edge of amorphous Si₃N₄ may be that of a carrier which the glass traps by itself, beside the defect."], "conventions": "Edges, levels and orbitals count from each functional's own valence edge of Al₀.₂₅Ga₀.₇₅N, where that layer comes nearest to the bare defect, though a lone interstitial inside that layer counts from the edge at its own place. A built-in field makes that edge vary with depth, which moves any energy that changes the charge. A binding energy is what it takes to remove the passivant, and a reaction energy is negative where passivation gives energy off. An energy at an edge or at mid-gap has the Fermi level there in Al₀.₂₅Ga₀.₇₅N, and each defect in its lowest held charge. Atoms keep their numbers in the clean stack, added ones follow those, and z runs across the layers. Each near atom is at its periodic image nearest the defect, so a bond may cross the cell's edge. An IAO charge is an atom's charge in our DFT code's intrinsic atomic orbitals.", "band_edges_eV": {"HSE06": {"Al₀.₂₅Ga₀.₇₅N": {"valence": 0.0, "conduction": 3.72}, "amorphous Si₃N₄": {"valence": 0.69, "conduction": 5.13}}, "HISS": {"Al₀.₂₅Ga₀.₇₅N": {"valence": 0.0, "conduction": 4.6}, "amorphous Si₃N₄": {"valence": 0.62, "conduction": 5.89}}, "TASK": {"Al₀.₂₅Ga₀.₇₅N": {"valence": 0.0, "conduction": 3.68}, "amorphous Si₃N₄": {"valence": 0.77, "conduction": 5.28}}, "r²SCAN": {"Al₀.₂₅Ga₀.₇₅N": {"valence": 0.0, "conduction": 2.9}, "amorphous Si₃N₄": {"valence": 0.75, "conduction": 4.3}}, "G₀W₀ from HSE06, in the bulk crystal, on HSE06's scale, with no like correction to the defect's levels": {"known_error": "G₀W₀'s edges aren't shown to be better than the hybrids'. It has no vertex terms or vibrations, its gap of Si is 1.41 eV, or 26% over the 1.12 measured at room temperature, and a start from r²SCAN made seven crystals' gaps 6 to 15% narrower.", "Al₀.₂₅Ga₀.₇₅N": {"valence": -0.83, "conduction": 3.66}}}, "binding_energy_eV": {"against a free F atom": {"with both in charge +2": {"HSE06": 6.55, "HISS": 6.82, "r²SCAN": 6.71}, "with both in charge +1": {"HSE06": 4.45, "HISS": 4.77, "r²SCAN": 4.7}, "with both in charge 0": {"HSE06": 5.23, "HISS": 5.45, "r²SCAN": 5.39}, "at the valence edge": {"HSE06": 5.2, "HISS": 5.02, "r²SCAN": 6.02}, "at mid-gap": {"HSE06": 5.4, "HISS": 5.62, "r²SCAN": 5.41}, "at the conduction edge": {"HSE06": 4.65, "HISS": 4.48, "r²SCAN": 5.05}}, "against interstitial F, as found at one place 4.7 Å into the amorphous Si₃N₄": {"at the valence edge, with that as the fluoride ion": {"HSE06": 4.18, "r²SCAN": 4.04}, "at mid-gap, with that as the fluoride ion": {"HSE06": 2.53, "r²SCAN": 1.97}, "at the conduction edge, with that as the fluoride ion": {"HSE06": -0.08, "r²SCAN": 0.16}, "at mid-gap, with that in its lowest charge, which in HSE06 is +1": {"HSE06": 1.25, "r²SCAN": 1.43}}}, "reaction_energy_at_mid-gap_eV": {"exchanging atoms with F₂ molecules": {"HSE06": -4.63, "HISS": -4.97, "r²SCAN": -4.56}, "from HF, giving off 1/2 H₂": {"HSE06": -1.72, "HISS": -1.93, "r²SCAN": -1.74}}, "effect on the gap of Al₀.₂₅Ga₀.₇₅N": {"bare, it has a deep level in the gap; with the passivant, it has a deep level in the gap": ["HSE06", "HISS", "TASK", "r²SCAN"]}, "lowest_held_charges_as_the_Fermi_level_rises_through_that_gap": {"bare": {"HSE06": ["+3", "+1", "0", "−1"], "HISS": ["+3", "+1", "0", "−1"], "TASK": ["+3", "+1", "0", "−1"], "r²SCAN": ["+3", "+1", "0", "−1"]}, "passivated": {"HSE06": ["+2", "0"], "HISS": ["+2", "0"], "TASK": ["+2", "0"], "r²SCAN": ["+2", "0"]}}, "charge_transition_levels_eV": {"bare": {"+3/+2, which are never the lowest together in HSE06": {"HSE06": 1.35, "HISS": 1.8, "r²SCAN": 0.69}, "+3/+1": {"HSE06": 1.03, "HISS": 1.45, "TASK": 0.48, "r²SCAN": 0.42}, "+2/+1, which are never the lowest together in HSE06": {"HSE06": 0.72, "HISS": 1.09, "TASK": 0.15, "r²SCAN": 0.15}, "+1/0": {"HSE06": 2.93, "HISS": 3.39, "TASK": 2.59, "r²SCAN": 2.34}, "0/−1": {"HSE06": 3.15, "HISS": 3.63, "TASK": 2.73, "r²SCAN": 2.56}}, "passivated": {"+2/+1, which are never the lowest together in HSE06": {"HSE06": 2.82, "HISS": 3.15, "TASK": 2.59, "r²SCAN": 2.16}, "+2/0": {"HSE06": 2.48, "HISS": 2.93, "TASK": 2.2, "r²SCAN": 1.9}, "+1/0, which are never the lowest together in HSE06": {"HSE06": 2.15, "HISS": 2.71, "TASK": 1.8, "r²SCAN": 1.65}}}, "agreement_of_the_functionals": {"spread_of_the_binding_energy_at_mid-gap": "0.22 eV, or 4% of HSE06's binding energy", "all_give_the_reaction_with_the_elements_one_sign": true}, "bare_at_mid-gap_in_HSE06": [{"charge": "+1", "net_spin_moment_mu_B": 0, "atoms": [{"atom": "Si211", "bonds_angstrom": {"N276": 1.704, "N275": 1.74, "N151": 1.791}, "bond_angles_degrees": [109.9, 110.2, 116.5], "iao_charge": 1.22, "iao_charge_in_the_clean_stack": 1.47}, {"atom": "Si198", "bonds_angstrom": {"N243": 1.705, "N238": 1.723, "N262": 1.749}, "bond_angles_degrees": [103.0, 107.1, 125.3], "iao_charge": 1.24, "iao_charge_in_the_clean_stack": 1.47}, {"atom": "Ga149", "bonds_angstrom": {"N135": 1.95, "N133": 1.957, "N123": 1.973}, "bond_angles_degrees": [107.6, 109.9, 110.8], "iao_charge": 0.58, "iao_charge_in_the_clean_stack": 0.84}], "distances_across_the_defect_angstrom": {"Si198–Ga149": 2.87, "Si211–Ga149": 2.88, "Si211–Si198": 3.05}, "largest_move_of_a_host_atom_angstrom": {"within 5 Å": 0.15, "beyond": 0.04}, "localised_orbitals": [{"eV": 3.55, "spin": "both", "filling": 0.0, "share_on_the_near_atoms": 0.84, "largest_shares": {"Si211": 0.25, "Si198": 0.23, "Ga149": 0.08, "N276": 0.07}}, {"eV": 4.41, "spin": "both", "filling": 0.0, "share_on_the_near_atoms": 0.35, "largest_shares": {"Ga149": 0.09, "Si198": 0.06, "Si211": 0.04, "N135": 0.04}}], "included_correction_for_periodic_images_eV": 0.12}], "passivated_in_HSE06": [{"charge": "+2", "net_spin_moment_mu_B": 0, "atoms": [{"atom": "F293", "bonds_angstrom": {"Si198": 1.674, "Ga149": 2.084}, "bond_angles_degrees": [120.8], "iao_charge": -0.47}], "new_bonds_angstrom": {"Ga149–F293": 2.08, "Si198–F293": 1.67, "Si211–N286": 2.02}, "largest_move_of_a_host_atom_angstrom": {"within 5 Å": 1.12, "beyond": 0.35}, "included_correction_for_periodic_images_eV": 0.43, "near_atoms_angstrom": {"F293": [0.6, -0.75, -0.03], "Si198": [-0.79, -1.42, 0.61], "N238": [-2.14, 0.01], "H156": [0.22, 2.17, 0.94], "Ga149": [1.04, -0.91, -2.06], "N262": [-0.58, -0.95, 2.26], "N155": [-0.51, 2.66, 0.38], "Ga150": [0.05, 2.21, -1.68], "N135": [1.5, 0.93, -2.2], "Ga147": [-2.1, -0.23, -1.88], "N133": [-0.73, -1.45, -2.5], "N243": [-0.78, -3.01, 0.04], "N242": [1.58, 1.76, 2.12], "N134": [-1.64, 1.58, -2.38], "Si215": [-2.14, 2.39, 1.06], "Si225": [0.74, -1.26, 3.33], "Si211": [3.01, -2.58, 1.16]}}, {"charge": "+1", "net_spin_moment_mu_B": 1, "atoms": [{"atom": "F293", "bonds_angstrom": {"Si198": 1.666, "Ga149": 2.119}, "bond_angles_degrees": [117.2], "iao_charge": -0.47}, {"atom": "Si211", "bonds_angstrom": {"N276": 1.708, "N275": 1.755, "N151": 1.814}, "bond_angles_degrees": [109.7, 110.2, 120.8], "iao_charge": 1.11, "iao_charge_in_the_clean_stack": 1.47}], "new_bonds_angstrom": {"Ga149–F293": 2.12, "Si198–F293": 1.67}, "largest_move_of_a_host_atom_angstrom": {"within 5 Å": 0.25, "beyond": 0.06}, "hirshfeld_spins": {"Si211": 0.46, "N276": 0.11}, "hyperfine_couplings_MHz": [{"atom": "F293", "isotope": "F-19", "isotropic": 564.7, "principal_values": [476.0, 480.3, 738.0]}, {"atom": "Si211", "isotope": "Si-29", "isotropic": -613.9, "principal_values": [-727.7, -557.5, -556.6]}, {"atom": "Ga149", "isotope": "Ga-69", "isotropic": 27.1, "principal_values": [17.1, 17.4, 46.7]}, {"atom": "N151", "isotope": "N-14", "isotropic": 23.3, "principal_values": [20.7, 20.7, 28.4]}], "localised_orbitals": [{"eV": 1.26, "spin": "up", "filling": 1.0, "share_on_the_near_atoms": 0.62, "largest_shares": {"Si211": 0.39, "N276": 0.16, "F293": 0.1}}], "included_correction_for_periodic_images_eV": 0.12}, {"charge": "0", "net_spin_moment_mu_B": 0, "atoms": [{"atom": "F293", "bonds_angstrom": {"Si198": 1.667}, "iao_charge": -0.5}], "new_bonds_angstrom": {"Ga149–Si211": 2.59, "Si198–F293": 1.67}, "largest_move_of_a_host_atom_angstrom": {"within 5 Å": 0.27, "beyond": 0.1}, "localised_orbitals": [{"eV": 1.12, "spin": "both", "filling": 1.0, "share_on_the_near_atoms": 0.52, "largest_shares": {"Si211": 0.24, "N276": 0.19, "Ga149": 0.14, "N123": 0.06}}], "included_correction_for_periodic_images_eV": 0.0}], "higher_forms_with_the_passivant": {"charge +2": {"HSE06": [{"eV_higher": 0.12, "net_spin_moment_mu_B": 0, "new_bonds_angstrom": {"Ga149–F293": 2.12, "H152–N185": 1.06, "Si198–F293": 1.69}, "broken_bonds_angstrom": {"N151–H152": 1.63}}], "r²SCAN": [{"eV_higher": 0.08, "net_spin_moment_mu_B": 0, "new_bonds_angstrom": {"Ga149–F293": 2.11, "H152–N185": 1.06, "Si198–F293": 1.7}, "broken_bonds_angstrom": {"N151–H152": 1.62}}, {"eV_higher": 0.15, "net_spin_moment_mu_B": 0, "new_bonds_angstrom": {"Si211–F293": 1.72}}]}, "charge +1": {"HSE06": [{"eV_higher": 0.08, "net_spin_moment_mu_B": 1, "new_bonds_angstrom": {"Si211–F293": 1.64}}], "r²SCAN": [{"eV_higher": 0.06, "net_spin_moment_mu_B": 1, "new_bonds_angstrom": {"Si211–F293": 1.64}}, {"eV_higher": 0.13, "net_spin_moment_mu_B": 1, "new_bonds_angstrom": {"Ga149–F293": 2.12, "H156–N242": 1.03, "Si198–F293": 1.67}, "broken_bonds_angstrom": {"N155–H156": 2.03}}]}, "charge 0": {"HSE06": [{"eV_higher": 0.19, "net_spin_moment_mu_B": 0, "new_bonds_angstrom": {"Ga149–Si211": 2.6, "H156–N242": 1.03, "Si198–F293": 1.67}, "broken_bonds_angstrom": {"N155–H156": 2.03}}], "r²SCAN": [{"eV_higher": 0.18, "net_spin_moment_mu_B": 0, "new_bonds_angstrom": {"Ga149–Si211": 2.59, "H156–N242": 1.03, "Si198–F293": 1.67}, "broken_bonds_angstrom": {"N155–H156": 2.03}}, {"eV_higher": 0.71, "net_spin_moment_mu_B": 0, "new_bonds_angstrom": {"Ga149–F293": 2.16, "Si198–Si211": 2.36, "Si198–F293": 1.66, "Si215–N238": 1.77}, "broken_bonds_angstrom": {"Si198–N238": 2.86, "Si215–N278": 2.99}}]}}, "run_times": ["r²SCAN relaxation in our DFT code, 80 runs (291 to 293 atoms): 58 to 2,036 s each on 16 vCPUs (AMD EPYC, AMD EPYC 9755, Intel Xeon, Intel Xeon 6975P-C).", "search of the defect's forms with the learned potential PET-MAD, 6 runs (291 to 293 atoms): 242 to 1,302 s each on 16 vCPUs (AMD EPYC, Intel Xeon).", "r²SCAN single point with a search for lower states in our DFT code, 13 runs (291 to 293 atoms): 137 to 375 s each on 16 vCPUs (AMD EPYC, Intel Xeon, Intel Xeon 6975P-C).", "r²SCAN rough single points on the proposed forms in our DFT code, 18 runs (291 to 293 atoms): 73 to 304 s each on 16 vCPUs (AMD EPYC, AMD EPYC 9755, Intel Xeon, Intel Xeon 6975P-C).", "relaxations with a learned potential, and not DFT, 22 runs (291 to 293 atoms): 6 to 32 s each on one shared H100.", "HSE06 relaxation in our DFT code, 10 runs (291 to 293 atoms): 342 to 1,275 s each on 16 vCPUs (AMD EPYC, Intel Xeon, Intel Xeon 6975P-C, Intel Xeon Platinum 8259CL).", "HSE06 single point with a search for lower states in our DFT code, 5 runs (291 to 292 atoms): 37 to 100 s each on one H200.", "HSE06 relaxation in our DFT code, 4 runs (291 atoms): 17 to 34 s each on one H200.", "HSE06 single point with a search for lower states in our DFT code (291 atoms): 43 s on one H100.", "HISS single point with a search for lower states in our DFT code, 3 runs (291 atoms): 58 to 60 s each on one H100.", "HISS single point with a search for lower states in our DFT code, 3 runs (291 to 292 atoms): 49 to 59 s each on one H200.", "TASK single point with a search for lower states in our DFT code, 9 runs (291 to 292 atoms): 134 to 431 s each on 16 vCPUs (AMD EPYC, Intel Xeon).", "HSE06 relaxation in our DFT code, 3 runs (292 to 293 atoms): 458 to 866 s each on 32 vCPUs (AMD EPYC).", "HSE06 single point with a search for lower states in our DFT code, 6 runs (292 to 293 atoms): 708 to 1,802 s each on 32 vCPUs (AMD EPYC, AMD EPYC 9755, Intel Xeon).", "HISS single point with a search for lower states in our DFT code, 3 runs (292 atoms): 707 to 912 s each on 32 vCPUs (AMD EPYC, Intel Xeon)."]}